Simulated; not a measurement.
{"kind": "a ferroelectric domain wall in a random alloy", "material": "Al₀.₈₃₃Zn₀.₀₈₃Hf₀.₀₈₃N", "phase": "wurtzite (P6₃mc), whose non-polar parent has flat hexagonal layers. That phase is assumed, and needn't be the stable one, nor switch in practice", "condition": "on its own relaxed lattice", "wall": "180° wall on (10-10), the zigzag inversion boundary IDB*", "method": "Plane-wave PAW DFT at 0 K, with no applied field and no zero-point energy, in the DFT code, whose builds are named with the runs below. The main method is r²SCAN+rVV10, on whose forces the structures were relaxed. The periodic cell has 216 sites and two walls, and is 25 Å long. It holds one random arrangement (number 1), with the guests spread evenly over the planes, and its lattice is the single domain's, relaxed in the host's shape. The wall's energy is the mean of four walls, from two cells in which the domains have changed places, so that the alloy's local preference for either domain cancels. One wall was then put at four places, 2.7 Å apart, which climbing elastic bands join, with the wall held flat, so that all the rows of atoms in one plane reverse together. A wall that moves row by row meets lower barriers. The learned potential PET-MAD proposed starts and steps. It relaxed 6 shaken copies of each single domain, 11 of each place of the wall and several starting paths for each band, and DFT tried the lowest. A copy of a single domain in which a row had reversed wasn't counted, though in a rich alloy one can be lower. The values in r²SCAN, PBEsol, LDA and HSE06 are single points on the main method's structures, stretched as each one's lattice of the pure host is, which tend to agree better than separate relaxations would. In a rich alloy the pure host's stretch leaves the other methods under stress. The DFT code's energies are on a shifted 2×2×1 k-mesh, at a cutoff of 540 eV (510 in HSE06). Its search for lower electronic states was on for each of those points, which were closed shells, without spin.", "numerical_checks": "One arrangement in a small cell is only a sample. Along one series of AlScN the wall's energy strayed from a smooth trend by up to about 20%. Barriers hold only for the cell that is named, since in AlN eight lone defects' effects on one changed by 100% of their mean size, on average, in a cell of twice the area.", "series": ["The 180° wall on (10-10), the zigzag inversion boundary IDB*, in AlN alloyed with Zn and Hf in the ratio 1:1, in arrangement 1, changing the share of its Al that is replaced", "The 180° wall on (10-10), the zigzag inversion boundary IDB*, in AlN with about 17% of its Al replaced, in arrangement 1, changing the guests"], "lab_check": "No measured barrier or binding energy was found, nor any directly measured wall energy, so those are unchecked. The main method met five of six marks on walls' structure and gap, which were set beforehand. At GaN's (10-10) wall one domain's Ga layers lie 7.5 pm along c from the other's N layers, against a measured 8 ± 1 (7% less), and the wall expands by 4.7 pm, against 0 ± 4, which is the miss (1.7% of the planes' spacing; Labat et al., doi:10.1021/acsnano.5b03857). That plane is lower than (11-20), as is seen. The gap there is unchanged within 0.4%, where luminescence suggests a fall of 0.55% (arXiv:1607.04036). That met its mark only barely, so small changes of a gap shouldn't be trusted. In GaN with 31% Sc, the steps between facing columns are 2% larger for the metals, and 15% smaller for N, than those imaged in a film that its authors modelled at that share (arXiv:2312.08645).", "wall_energy_mJ_per_m2": {"r²SCAN+rVV10": 217, "r²SCAN": 206, "PBEsol": 209, "LDA": 220, "HSE06": 204}, "mean_barrier_of_the_three_steps_in_both_directions_mJ_per_m2": {"r²SCAN+rVV10": 366, "r²SCAN": 364, "PBEsol": 334, "LDA": 351, "HSE06": 360}, "agreement": "The methods agree on the sign of the wall's energy, and span 7% of the largest value. The methods agree on the sign of the mean barrier to one step of the wall, and span 9% of the largest value.", "frame": "The wall lies in the xy plane, with the domain A above it and B below, and a step moves it upwards, so that B grows. From the non-polar parent, A's cations are shifted against its anions towards +x, and B's towards −x, and at a 90° wall both towards +z as well. A row is a line of atoms along x.", "steps": [{"band": 1, "cations_in_the_rows_that_reverse": {"Al": 10, "Zn": 1, "Hf": 1}, "barrier_upwards_and_downwards_eV": {"r²SCAN+rVV10": [2.393, 2.087], "r²SCAN": [2.391, 2.095], "PBEsol": [2.208, 1.924], "LDA": [2.281, 1.976], "HSE06": [2.36, 2.083]}}, {"band": 2, "cations_in_the_rows_that_reverse": {"Al": 10, "Zn": 1, "Hf": 1}, "barrier_upwards_and_downwards_eV": {"r²SCAN+rVV10": [1.995, 2.196], "r²SCAN": [1.987, 2.185], "PBEsol": [1.821, 2.007], "LDA": [1.887, 2.075], "HSE06": [1.97, 2.162]}}, {"band": 3, "cations_in_the_rows_that_reverse": {"Al": 10, "Zn": 1, "Hf": 1}, "barrier_upwards_and_downwards_eV": {"r²SCAN+rVV10": [2.187, 2.158], "r²SCAN": [2.172, 2.141], "PBEsol": [2.01, 1.984], "LDA": [2.081, 2.058], "HSE06": [2.139, 2.104]}}], "in_r²SCAN+rVV10": {"lattice_Å": {"a": 3.16, "c": 5.011}, "shift_between_the_domains_as_a_share_of_the_pure_host's": 0.982, "wall's_area_in_the_cell_Å2": 95.0, "pure_host's_wall_energy_mJ_per_m2": 257, "bonds_and_charges": {"about": "An ion's neighbours are the counter-ions within 1.27 times the mean of its three shortest bonds.", "in_a_single_domain": {"Al": {"ions_by_number_of_neighbours": {"4": 90}, "shortest_mean_longest_bond_Å": [1.817, 1.897, 1.985], "least_and_most_Bader_charge": [2.49, 2.5]}, "N": {"least_and_most_Bader_charge": [-2.5, -1.88]}, "Zn": {"ions_by_number_of_neighbours": {"4": 9}, "shortest_mean_longest_bond_Å": [1.958, 2.038, 2.191], "least_and_most_Bader_charge": [1.08, 1.1]}, "Hf": {"ions_by_number_of_neighbours": {"4": 9}, "shortest_mean_longest_bond_Å": [1.961, 2.032, 2.082], "least_and_most_Bader_charge": [2.31, 2.37]}}, "within_2.9_Å_of_the_walls": {"Al": {"ions_by_number_of_neighbours": {"4": 40}, "shortest_mean_longest_bond_Å": [1.827, 1.892, 2.066], "least_and_most_Bader_charge": [2.49, 2.51]}, "N": {"least_and_most_Bader_charge": [-2.51, -2.07]}, "Zn": {"ions_by_number_of_neighbours": {"3": 1, "4": 3}, "shortest_mean_longest_bond_Å": [1.962, 2.023, 2.229], "least_and_most_Bader_charge": [1.08, 1.11]}, "Hf": {"ions_by_number_of_neighbours": {"4": 3, "5": 1}, "shortest_mean_longest_bond_Å": [1.973, 2.057, 2.377], "least_and_most_Bader_charge": [2.32, 2.4]}}}}, "gap_on_the_k-mesh,_which_misses_Γ,_in_a_single_domain_and_with_the_walls_eV": {"r²SCAN+rVV10": [3.07, 3.21], "HSE06": [3.94, 4.09]}, "structure_in_r²SCAN+rVV10": {"about": "The atoms within 2.9 Å of the plane where the domains were joined, in Å.", "cell": [[10.023, 0.0, 0.0], [0.0, 9.481, 0.0], [0.039, 1.578, 24.693]], "atoms": ["Al -0.339 6.253 -1.818", "N 2.763 6.321 -1.706", "Al -0.289 0.053 -1.852", "N 2.569 -0.025 -1.839", "Al -0.344 3.168 -1.815", "N 2.738 3.176 -1.858", "Al 4.666 6.289 -1.797", "N 7.777 6.167 -1.901", "Zn 4.606 0.035 -1.859", "N 7.820 0.141 -1.893", "Al 4.631 3.133 -1.851", "N 7.780 3.175 -1.850", "Al 2.139 7.920 -0.920", "N 0.074 7.884 -0.921", "Al 2.158 1.586 -0.970", "N 0.210 1.605 -0.949", "Al 2.208 4.700 -0.898", "N 0.271 4.729 -0.917", "Hf 7.286 7.922 -0.963", "N 5.265 7.796 -0.879", "Al 7.151 1.644 -0.971", "N 5.270 1.685 -0.903", "Al 7.089 4.655 -1.014", "N 5.189 4.710 -0.954", "Al 0.384 7.919 0.992", "N 2.247 7.814 0.908", "Al 0.369 1.597 0.952", "N 2.241 1.675 0.878", "Al 0.420 4.692 0.978", "N 2.324 4.720 0.986", "Al 5.238 7.922 0.995", "N 7.263 7.986 1.080", "Al 5.338 1.583 0.949", "N 7.308 1.575 0.921", "Al 5.241 4.670 0.932", "N 7.204 4.587 0.858", "Zn 2.842 9.514 1.838", "N -0.239 9.487 1.866", "Al 2.852 3.113 1.860", "N -0.264 3.168 1.841", "Al 2.852 6.323 1.837", "N -0.169 6.294 1.868", "Al 7.891 9.585 1.856", "N 4.872 9.500 1.840", "Al 7.878 3.094 1.808", "N 4.758 3.133 1.865", "Hf 7.823 6.214 1.843", "N 4.805 6.292 1.842"]}, "run_times": ["r²SCAN+rVV10 relaxation of the unit cell, with starts or steps proposed by the learned potential PET-MAD, and its Berry phases (4 atoms): 26 s on 8 vCPUs (AMD EPYC).", "r²SCAN+rVV10 relaxations and elastic bands of a clean wall in the DFT code, with starts or steps proposed by the learned potential PET-MAD (36 atoms): 259 s on 8 vCPUs (AMD EPYC).", "r²SCAN+rVV10 single points, with a search for lower electronic states (36 atoms): 39 s on 8 vCPUs (AMD EPYC).", "r²SCAN+rVV10 relaxations of the alloy's two single domains, in the DFT code, with starts or steps proposed by the learned potential PET-MAD (216 atoms): 319 s on 16 vCPUs (AMD EPYC).", "r²SCAN+rVV10 relaxations of the alloy with the wall at one place, in the DFT code, with starts or steps proposed by the learned potential PET-MAD, 5 runs (216 atoms): 219 to 382 s each on 16 vCPUs (AMD EPYC, Intel Xeon).", "r²SCAN+rVV10 elastic bands of one step of the wall, in the DFT code, with starts or steps proposed by the learned potential PET-MAD, 3 runs (216 atoms): 2,143 to 4,097 s each on 16 vCPUs (Intel Xeon).", "r²SCAN+rVV10 single points, with a search for lower electronic states (216 atoms): 3,756 s on 16 vCPUs (Intel Xeon).", "r²SCAN relaxation of the unit cell, with starts or steps proposed by the learned potential PET-MAD, and its Berry phases (4 atoms): 22 s on 8 vCPUs (AMD EPYC).", "r²SCAN single points, with a search for lower electronic states (216 atoms): 1,005 s on 16 vCPUs (AMD EPYC).", "PBEsol relaxation of the unit cell, with starts or steps proposed by the learned potential PET-MAD, and its Berry phases (4 atoms): 20 s on 8 vCPUs (AMD EPYC).", "PBEsol single points, with a search for lower electronic states (216 atoms): 329 s on 16 vCPUs (AMD EPYC).", "LDA relaxation of the unit cell, with starts or steps proposed by the learned potential PET-MAD, and its Berry phases (4 atoms): 17 s on 8 vCPUs (AMD EPYC).", "LDA single points, with a search for lower electronic states (216 atoms): 213 s on 16 vCPUs (AMD EPYC).", "HSE06 relaxation of the unit cell, with starts or steps proposed by the learned potential PET-MAD (4 atoms): 19 s on 8 vCPUs (AMD EPYC).", "HSE06 single points, with a search for lower electronic states (216 atoms): 15,057 s on 16 vCPUs (Intel Xeon)."]}